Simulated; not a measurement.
{"property": "XPS core-level shifts at a defect", "host": "β-Ga₂O₃", "formula": "Ga2O3", "space_group": "C2/m", "defect": "F on a site of O next to In on a site of Ga", "symbol": "F_O–In_Ga(+1)", "charge": 1, "series": ["Core-level shifts of In in β-Ga₂O₃", "Core-level shifts of F in β-Ga₂O₃", "Core-level shifts of the host's atoms around a guest on a site of O next to In on a site of Ga in β-Ga₂O₃"], "method": "Every value is calculated by DFT, and not measured, in the plane-wave PAW program VASP 6.6.1. The cell has 170 sites, on a lattice from r²SCAN in our DFT code, with one mean-value k-point, a cutoff of 410 eV, a finer grid for the density than usual and the PAW files F, Ga_d_GW, In_d and O. The start is the lowest state of this charge in an earlier search of many sites, shapes and spins, in r²SCAN and HSE06. Its relaxation is in the meta-GGA r²SCAN, as a closed shell. That state's bonds, charges and core levels are used to choose at most three atoms, within 5.5 Å of the defect. On that structure, r²SCAN, the screened hybrid HSE06 and the GGA PBEsol give each one's binding energy as the difference of two total energies (ΔSCF), without and with a whole core hole. Its electron leaves the cell, the valence electrons relax, and the atoms and the other core electrons are held. The hole has no spin, and there is no spin–orbit coupling. Such an energy holds a constant of the PAW file, so only its shift is given, from a reference in the same supercell. Our own code aligns each cell with the perfect one by its far atoms' core levels, and takes out the potential of a charged defect's images, as Kumagai and Oba's point charges (Phys. Rev. B 89, 195205) in the crystal's calculated static permittivity. Bader charges are from critic2, with the smooth valence density summed in the whole density's basins, so they can differ from all-electron ones. The warm-ups start from neutral atoms' density, which in a charged cell draws a harmless warning from VASP's mixer (BRMIX).", "definitions": "A positive shift is to a higher binding energy. It's that between two peaks of one sample, with one Fermi level, in the limit of few defects. A defect that moves the Fermi level also moves all the peaks together, which isn't counted. A charged defect's own potential is counted, with no screening by free carriers or by a nearby defect of the other sign. The initial-state part is from the Kohn–Sham core level in the ground state, and the screening part is the rest, which is negative where the electrons screen the hole better than at the reference. The final state is the one that an SCF with a closed shell reached, and there are no satellites, widths or intensities. Few atoms lie beside a dilute defect, so a shift doesn't show that its peak could be seen. A small v is a vacancy.", "lab_check": "This method missed its lab check, whose mark was a mean miss of 25%. On 36 shifts of a host's atom with one or two known bonds changed, r²SCAN's mean miss was 0.63 eV, or 56% of the measured shifts' mean size (59% in HSE06 and 52% in PBEsol). Of the 34 that were measured at 0.3 eV or more, it gave 33 the right sign and 1 almost no shift, but it gave the smaller shift of Si–H in silicon the wrong sign. All are lines of O, C, Si, Ge or As, so no metal's line was checked, and none was measured at a lone defect in a bulk crystal. They are of the same bond at a surface, at an interface or in a film, where its strain, screening and charge differ. Our shift was too large in 13 of the 14 where our defect was charged (mostly O–H), and too small in 15 of the 22 where it was neutral. On 6 shifts between two forms of a guest, mostly in heavily doped or implanted samples, r²SCAN's mean miss was 2.55 eV (89%), with every sign right. Most of that miss is from two shifts in SiO₂ between forms of opposite charge, which it made about 2.5 times too large.", "known_error": "In our tests in r²SCAN, a cell about twice as large moved 35 shifts at 16 charged defects by a mean 0.02 eV (1.5% of their mean size) and at most 0.08, and 12 shifts at 6 neutral ones by a mean 0.04 eV (6%) and at most 0.15, at a deep defect in silicon. A cutoff of 600 eV with harder PAW files for the light elements moved 20 shifts by a mean 0.01 eV (0.7%). Like atoms' core levels in the perfect cells differ by up to 0.04 eV, and mostly by under 0.01, so a shift of under 0.1 eV means little. Searching 61 defects again, with three times the random moves, found a lower state at 7 of their 183 stable charges (4%).", "lines": [{"line": "In 3d", "atom": "In1", "which": "the defect's own In", "neighbours_in_r²SCAN": "5 O at 2.05 to 2.17 Å and 1 F at 2.23 Å", "Bader_charge_in_r²SCAN_e": 1.99, "against": "the line of In_Ga(0) in the same crystal", "shift_eV": {"r²SCAN": 0.8, "HSE06": 0.82, "PBEsol": 0.75}, "agreement_between_methods": "The three methods agree on the sign. They span 0.07 eV, or 9% of their mean size.", "parts_in_r²SCAN_eV": {"initial_state": 0.77, "screening": 0.03}, "alignment_and_images_included_in_r²SCAN_eV": 0.29, "reference_sites_in_r²SCAN": [{"neighbours": "6 O at 2.07 to 2.20 Å", "Bader_charge_e": 1.97}]}, {"line": "F 1s", "atom": "F2", "which": "the defect's own F", "neighbours_in_r²SCAN": "2 Ga at 1.93 to 2.19 Å and 1 In at 2.23 Å", "Bader_charge_in_r²SCAN_e": -0.79, "against": "the line of F_O(+1) in the same crystal", "shift_eV": {"r²SCAN": 0.11, "HSE06": 0.12, "PBEsol": 0.1}, "agreement_between_methods": "The three methods don't settle the sign, as at least one is within 0.1 eV of zero. They span 0.02 eV, or 18% of their mean size.", "parts_in_r²SCAN_eV": {"initial_state": 0.11, "screening": 0.0}, "alignment_and_images_included_in_r²SCAN_eV": 0.07, "reference_sites_in_r²SCAN": [{"neighbours": "3 Ga at 1.93 to 2.18 Å", "Bader_charge_e": -0.79}]}, {"line": "Ga 2p", "atom": "Ga3", "which": "the Ga whose bonds the defect changes most, or one of several such, which is on or near a site of its own, 1.9 Å from the nearest part of the defect", "neighbours_in_r²SCAN": "3 O at 1.80 to 1.81 Å and 1 F at 1.93 Å", "Bader_charge_in_r²SCAN_e": 1.94, "against": "the line of Ga on the same kind of site in the perfect crystal", "shift_eV": {"r²SCAN": 1.06, "HSE06": 1.08, "PBEsol": 0.98}, "shift_from_the_mean_line_of_all_its_sites_eV": {"r²SCAN": 1.1, "HSE06": 1.13, "PBEsol": 1.05}, "agreement_between_methods": "The three methods agree on the sign. They span 0.10 eV, or 10% of their mean size.", "parts_in_r²SCAN_eV": {"initial_state": 0.98, "screening": 0.08}, "alignment_and_images_included_in_r²SCAN_eV": 0.36, "reference_sites_in_r²SCAN": [{"is_this_atom's": true, "share": 0.5, "neighbours": "4 O at 1.84 to 1.87 Å", "Bader_charge_e": 1.91, "shift_from_the_mean_eV": 0.04}, {"share": 0.5, "neighbours": "6 O at 1.94 to 2.08 Å", "Bader_charge_e": 2.0, "shift_from_the_mean_eV": -0.04}]}], "structure_in_r²SCAN": {"shape": "One In lies on a 6-fold site of Ga, with 5 O at 2.05 to 2.17 Å and 1 F at 2.23 Å. One F lies on a 3-fold site of O, with 2 Ga at 1.93 to 2.19 Å and 1 In at 2.23 Å. Those two atoms are 2.23 Å apart. The site of Ga that holds In is of kind 2 of 2, which has 6 O at 1.94 to 2.07 Å in the perfect crystal. The site of O that holds F is of kind 3 of 3, which has 3 Ga at 1.84 to 1.94 Å in the perfect crystal.", "largest_force_eV_per_Å": 0.03, "triplet_above_the_closed_shell_at_this_structure_and_k_point_eV": 3.57, "nearest_and_most_shifted_atoms": {"columns": "atom, x, y and z (Å from the defect's middle), Bader charge (e), and initial-state shift (eV; F 1s, Ga 2p, In 3d and O 1s) from its own site in the perfect crystal, or for one of the defect's own atoms from its reference", "rows": ["In1 -0.217 -0.849 0.692 +1.99 +0.77", "F2 0.217 0.849 -0.692 -0.79 +0.11", "Ga3 -0.367 0.740 -2.532 +1.94 +0.98", "O4 -2.213 -0.780 0.235 -1.29 +0.33", "O5 0.239 -2.447 -0.565 -1.28 +0.31", "O6 1.800 -0.758 1.359 -1.30 +0.36", "O7 -0.320 -2.436 2.130 -1.31 +0.32", "O8 -0.342 0.841 2.044 -1.30 +0.65", "Ga9 -0.224 2.399 0.789 +2.00 +0.75", "O10 -1.301 2.276 -2.558 -1.28 +0.55", "O11 -2.065 2.238 0.287 -1.29 +0.50", "O12 1.695 2.247 1.306 -1.30 +0.42", "O13 -1.285 -0.814 -2.509 -1.29 +0.69", "O14 2.574 2.239 -1.745 -1.29 +0.29", "O15 0.170 3.783 -0.480 -1.29 +0.40", "O16 2.567 -0.778 -1.728 -1.30 +0.34", "O17 1.077 0.725 -3.629 -1.30 +0.51", "O18 -0.346 3.825 2.101 -1.31 +0.46"]}, "references": {"F_O(+1)": "One F lies on a 3-fold site of O, with 3 Ga at 1.93 to 2.18 Å. The site of O that holds F is of kind 3 of 3, which has 3 Ga at 1.84 to 1.94 Å in the perfect crystal.", "In_Ga(0)": "One In lies on a 6-fold site of Ga, with 6 O at 2.07 to 2.20 Å. The site of Ga that holds In is of kind 2 of 2, which has 6 O at 1.94 to 2.07 Å in the perfect crystal."}, "primitive_cell_Å": ["0.0000 3.0398 0.0000", "-1.3888 0.0000 5.6410", "6.1283 -1.5199 0.0022"], "supercell_matrix": [[-2, -2, -1], [-4, 1, 0], [1, -1, -2]], "nearest_image_Å": 12.6}, "run_times": ["r²SCAN relaxation in VASP, with core levels and a triplet's single point, 3 runs (170 atoms): 1,558 to 2,000 s each on 16 vCPUs (AMD EPYC, Intel Xeon).", "r²SCAN relaxation of the perfect cell in VASP, with core levels (170 atoms): 1,010 s on 16 vCPUs (AMD EPYC).", "r²SCAN single point in VASP, and its Bader charges in critic2, 4 runs (170 atoms): 459 to 710 s each on 16 vCPUs (AMD EPYC, Intel Xeon).", "r²SCAN single points without a core hole and with each, in VASP, from a semilocal warm-up, 5 runs (170 atoms): 901 to 2,384 s each on 16 vCPUs (AMD EPYC).", "HSE06 single point without a core hole, in VASP, from a semilocal warm-up, 4 runs (170 atoms): 2,070 to 2,979 s each on 16 vCPUs (AMD EPYC, Intel Xeon).", "HSE06 single point with a core hole, in VASP, from a semilocal warm-up, 10 runs (170 atoms): 2,048 to 3,649 s each on 16 vCPUs (AMD EPYC, Intel Xeon).", "PBEsol single points without a core hole and with each, in VASP, from a semilocal warm-up, 5 runs (170 atoms): 577 to 1,655 s each on 16 vCPUs (AMD EPYC).", "PBEsol single point without a core hole, in VASP, from a semilocal warm-up (170 atoms): 371 s on 16 vCPUs (AMD EPYC)."]}